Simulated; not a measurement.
{"formula": "UW4C4", "space_group": "P4/m", "property": "magnetic ground state among collinear orders", "method": {"name": "r²SCAN", "program": "dft", "known_error": "On compounds of Ce, Yb and the actinides in our tests, it told rightly whether a magnet has a net moment or is an antiferromagnet in 29 of 41, and gave moments to 30 of 43 that have no magnetic order."}, "notes": ["The moments are spins alone, and a site's is that within a sphere whose radius is about 0.4 of its atom's shortest bond.", "A label such as U1 counts that element's sites, in the structure's order.", "The values with spin–orbit coupling rest on a further run, with no atom moved and the spins started along c. All the others leave it out. A small change in an actinide's spin doesn't show that the coupling matters little.", "A partly filled 5f shell has several states in r²SCAN, and a calculation can end in one that is up to 0.1 eV per atom above the lowest, with another gap and another ranking of the magnetic orders. In our tests, r²SCAN's volumes for metals with moments on uranium ran from 4% too small to 7% too large. In our tests against measurement, r²SCAN bound uranium's carbides too weakly, by 0.05 to 0.3 eV per atom, and most where they have least carbon.", "The moments on uranium are the spins alone, without the orbital moment, which opposes the spin and is usually as large or larger. The real moments on uranium, and their order, may be quite different, and in many such metals they vanish.", "DFT can miss strong correlation in the 5f bands of uranium, so the real states at the Fermi level may be quite different.", "r²SCAN can give a metal moments that are too large, or that the real one lacks, and can choose the wrong order."], "caution": "Some of these results are doubtful; see the notes after them.", "structure": {"cell": {"a": 8.375, "c": 3.15}, "sites": [["U", "1a", 0, 0, 0], ["U", "1d", 0.5, 0.5, 0.5], ["W", "4j", 0.1572, 0.387, 0], ["W", "4k", 0.1423, 0.6821, 0.5], ["C", "4j", 0.2896, 0.6075, 0], ["C", "4k", 0.0872, 0.2287, 0.5]], "relaxed_in": "r²SCAN", "starting_structure": "a calculated one from the Materials Project"}, "values": {"magnetic_order": "ferrimagnetic", "kind_of_order_is_decided_in_this_method": false, "net_moment_μB_per_formula_unit": 0.07, "magnetisation_T": 0.008, "site_moments_μB": {"U1": -1.48, "U2": 1.34, "W1": 0.04}, "spin_polarisation_at_fermi_level_percent": -9, "with_spin_orbit": {"sizes_of_spin_moments_μB": {"U": {"from": 1.09, "to": 1.27}}, "net_spin_moment_μB_per_formula_unit": 0.04}, "without_it_on_the_same_k_points": {"sizes_of_spin_moments_μB": {"U": {"from": 1.35, "to": 1.48}}, "net_spin_moment_μB_per_formula_unit": 0.09}, "list_of_orders_from_another_structure_or_filling": [{"order": "spins opposed in none of the U1–U1 pairs at 3.13 Å and half of the U1–U2 pairs at 6.12 Å", "energy_meV_per_magnetic_atom": -49}, {"order": "the ground state's order (spins opposed in none of the U1–U1 pairs at 3.13 Å and all of the U1–U2 pairs at 6.12 Å)", "energy_meV_per_magnetic_atom": -4.5}, {"order": "parallel spins", "energy_meV_per_magnetic_atom": 0}, {"order": "spins opposed in all of the U1–U1 pairs at 3.13 Å and half of the U1–U2 pairs at 6.12 Å (1.1 μB on U)", "energy_meV_per_magnetic_atom": 81}]}, "ground_state": {"method": "r²SCAN", "program": "dft", "energy_above_hull_meV_per_atom": 79}, "notes_on_the_results": {"notes": ["By their coarse meshes of k-points, the list's energies can be several meV off.", "The polarisation is averaged over about 0.1 eV, and is negative since it favours the minority spin.", "The magnetic order is undecided, since the lowest states are too close to rank with confidence. One of them has a net moment of 1.6 μB per formula unit, and the values are for another. Spins are parallel out to 3.15 Å, and opposed in all of the U1–U2 pairs at 6.13 Å and in none of the U1–U1 pairs at 6.30 Å.", "This is the lowest state found from seven collinear starts. The list's distances and energies, per U, are from rougher runs with fewer k-points, on the structure to which parallel spins first relaxed. With the two compared states relaxed and with the full k-points, this state lies 0.2 meV per U below parallel spins. The order that is lowest in the list ends 1.0 meV per U above this one. The list leaves out further states, from +9.8 up.", "Parallel spins gain 69 meV per U by a distortion that changes the crystal's symmetry, to which an opposed order led, and the comparison allows for that. Much of that gain may come from another filling of the f orbitals, and not from the atoms' moves.", "A distortion to a lower symmetry strains the crystal by up to 0.4% and shifts atoms by up to 0.02 Å, which is averaged out in the structure that is given.", "The list is from before parallel spins gained 69 meV per U, so its differences hold much of that gain, and aren't couplings of the spins."]}}